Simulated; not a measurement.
{"material": "amorphous Y₀.₉Nb₀.₁O₁.₆ on monolayer WSe₂", "family": "amorphous insulators on monolayer channels", "design": {"channel": "WSe2", "host": "Y", "guest": "Nb", "share": 0.1, "nitrogen": 0}, "what": "one cell of amorphous Y₀.₉Nb₀.₁O₁.₆", "formula": "Nb4Y34O61", "method": "Quenched from the melt with the learned potential PET-MAD, which also gave the vibrations, and relaxed with its cell in r²SCAN (our DFT code). The gap with vibrations is from one snapshot, so its difference from the gap at rest is noisy. A gap is at Γ. It passes over one filled level for every 20 anions, and up to as many empty ones that are spread over fewer than ten atoms. The optical permittivity is from r²SCAN in VASP.", "check_against_measurements": {"summary": "This method failed its check, against 20 barriers for holes by photoemission on MoS₂ and WS₂ of one or more layers. A change of insulator was 1.31 eV off (root mean square), where 0.5 was allowed and predicting no change gives 1.28. The values were 1.0 eV off, and the worst, one each of TiO₂ and ZnO, 2.5 eV. Three changes of channel on silica were 0.95 eV off, against 0.57. Six conduction edges by internal photoemission were from 0.4 eV too low to 1.4 eV too high. These figures are from before hydrogen was tethered to the anions in the melt. The channel's gap, which the barrier for electrons subtracts, is unchecked, as are the density, the permittivity and the bonds.", "properties": {}}, "caveats": ["By our own rule, a cell is partly crystallised if its cations' strongest Bragg peak is over half a perfect crystal's. Glassy ones have 0.15 to 0.4 of it, and some lie between.", "The hybrid's gaps of these glasses can miss those of real films by about 2 eV either way. Silica's is 9.9 eV against a measured 8.9 (Afanas'ev and Stesmans, 2000)."], "quench_ps": 13.8, "partly_crystallised": false, "density_g_cm3": 4.777, "optical_permittivity_zz": 3.777, "gap_ev": {"r2scan": 4.026, "hse06": 5.031, "dielectric_dependent_pbe0": 5.839, "dielectric_dependent_pbe0_with_vibrations": 5.681}, "cations": {"Nb": {"anions_around": 5.5, "median_bond_angstrom": 1.927}, "Y": {"anions_around": 6.206, "median_bond_angstrom": 2.274}}, "largest_force_left_ev_angstrom": 0.034, "structure_from_learned_potential": {"lattice_angstrom": [[11.505, 0.0, 0.0], [0.0, 11.505, 0.0], [0.0, 0.0, 11.505]], "sites_fractional": [["O", 0.6181, 0.0277, 0.498], ["Y", 0.0292, 0.2226, 0.0958], ["Y", 0.9735, 0.9911, 0.3207], ["Y", 0.9492, 0.5046, 0.2695], ["O", 0.7533, 0.6301, 0.6983], ["O", 0.2942, 0.1744, 0.4713], ["O", 0.1284, 0.9194, 0.4209], ["Y", 0.544, 0.8639, 0.4928], ["Y", 0.6579, 0.5162, 0.1395], ["Y", 0.1012, 0.949, 0.8495], ["O", 0.001, 0.1199, 0.7776], ["O", 0.9347, 0.4062, 0.4454], ["Y", 0.3427, 0.8328, 0.7138], ["Y", 0.801, 0.7443, 0.3504], ["O", 0.7942, 0.3627, 0.2592], ["O", 0.7737, 0.2102, 0.4473], ["O", 0.5198, 0.2605, 0.527], ["O", 0.4148, 0.5185, 0.5274], ["Y", 0.4678, 0.1139, 0.4011], ["O", 0.3273, 0.085, 0.2581], ["Y", 0.589, 0.5821, 0.5888], ["Nb", 0.2489, 0.0396, 0.1173], ["O", 0.1125, 0.317, 0.9047], ["O", 0.3976, 0.1001, 0.0427], ["O", 0.7598, 0.1894, 0.7112], ["Y", 0.3888, 0.5174, 0.3306], ["O", 0.9301, 0.9369, 0.9362], ["Y", 0.7833, 0.0535, 0.5722], ["O", 0.9616, 0.6565, 0.3949], ["Y", 0.3756, 0.4733, 0.8144], ["O", 0.5737, 0.1427, 0.2303], ["O", 0.8889, 0.1471, 0.2346], ["Y", 0.5945, 0.9285, 0.8308], ["O", 0.7143, 0.7806, 0.9091], ["O", 0.2583, 0.0143, 0.7385], ["O", 0.4797, 0.8739, 0.9762], ["O", 0.3481, 0.3523, 0.967], ["Y", 0.81, 0.8642, 0.0508], ["O", 0.4238, 0.666, 0.8191], ["O", 0.5306, 0.1097, 0.8129], ["O", 0.0275, 0.6122, 0.6171], ["Y", 0.8741, 0.5022, 0.6026], ["Y", 0.6355, 0.3506, 0.3948], ["O", 0.5287, 0.8318, 0.6805], ["O", 0.604, 0.338, 0.09], ["O", 0.6525, 0.715, 0.4639], ["Nb", 0.0577, 0.2708, 0.7612], ["O", 0.2225, 0.8004, 0.8699], ["O", 0.5231, 0.6131, 0.0399], ["Nb", 0.9112, 0.2578, 0.3744], ["O", 0.2786, 0.8813, 0.1346], ["O", 0.2322, 0.4912, 0.6932], ["Y", 0.8239, 0.0985, 0.8624], ["O", 0.8695, 0.2432, 0.9894], ["O", 0.881, 0.9015, 0.4744], ["O", 0.8478, 0.8826, 0.2301], ["O", 0.2239, 0.4204, 0.4202], ["O", 0.9421, 0.386, 0.7423], ["O", 0.1044, 0.0672, 0.1945], ["Y", 0.0321, 0.7884, 0.5308], ["O", 0.0182, 0.8475, 0.7103], ["O", 0.2162, 0.7455, 0.6157], ["O", 0.8112, 0.6191, 0.2044], ["O", 0.4118, 0.3166, 0.3138], ["O", 0.1789, 0.0812, 0.9712], ["Y", 0.6231, 0.6122, 0.8725], ["Y", 0.2119, 0.2611, 0.3212], ["Y", 0.3682, 0.7222, 0.9923], ["Y", 0.8529, 0.7742, 0.7754], ["O", 0.5623, 0.466, 0.7565], ["Y", 0.9158, 0.4636, 0.9301], ["Y", 0.439, 0.2698, 0.1327], ["O", 0.2204, 0.2699, 0.1279], ["Y", 0.1962, 0.0507, 0.5581], ["O", 0.0145, 0.1465, 0.445], ["Y", 0.3375, 0.3368, 0.5646], ["O", 0.3595, 0.941, 0.5093], ["Y", 0.2976, 0.859, 0.3408], ["O", 0.767, 0.9518, 0.7399], ["O", 0.4872, 0.9008, 0.3032], ["Y", 0.3516, 0.1519, 0.8548], ["O", 0.7005, 0.0227, 0.0261], ["O", 0.7475, 0.5102, 0.9676], ["O", 0.3946, 0.2933, 0.7391], ["O", 0.6997, 0.4437, 0.5409], ["O", 0.0448, 0.4492, 0.0794], ["O", 0.288, 0.6783, 0.3715], ["Y", 0.5897, 0.2734, 0.7055], ["O", 0.0349, 0.3189, 0.2642], ["O", 0.2325, 0.5567, 0.9363], ["O", 0.1655, 0.245, 0.6485], ["Y", 0.525, 0.9788, 0.132], ["Y", 0.2082, 0.5777, 0.5255], ["Nb", 0.2144, 0.431, 0.0443], ["O", 0.5731, 0.5076, 0.3105], ["Y", 0.1303, 0.6481, 0.7835], ["O", 0.2894, 0.5018, 0.1629], ["O", 0.9634, 0.6353, 0.8688], ["Y", 0.7322, 0.2089, 0.1332]]}, "structure_after_r2scan": {"lattice_angstrom": [[11.586, 0.131, -0.081], [0.131, 11.29, -0.013], [-0.081, -0.013, 11.618]], "sites_fractional": [["O", 0.6154, 0.022, 0.493], ["Y", 0.0207, 0.2238, 0.1005], ["Y", 0.9773, 0.9943, 0.3181], ["Y", 0.9478, 0.5156, 0.2687], ["O", 0.755, 0.6274, 0.7074], ["O", 0.2949, 0.1797, 0.4754], ["O", 0.1299, 0.9201, 0.4201], ["Y", 0.5387, 0.8585, 0.486], ["Y", 0.6599, 0.5154, 0.1467], ["Y", 0.1012, 0.9478, 0.8478], ["O", 0.9962, 0.1169, 0.7796], ["O", 0.9241, 0.4176, 0.4407], ["Y", 0.3462, 0.8241, 0.7249], ["Y", 0.8, 0.757, 0.3528], ["O", 0.7883, 0.3662, 0.2583], ["O", 0.7828, 0.2075, 0.4473], ["O", 0.522, 0.2607, 0.5267], ["O", 0.4182, 0.5229, 0.5281], ["Y", 0.4639, 0.1165, 0.3965], ["O", 0.3121, 0.0806, 0.2634], ["Y", 0.5886, 0.5906, 0.6009], ["Nb", 0.2469, 0.047, 0.1118], ["O", 0.1012, 0.3194, 0.9119], ["O", 0.3992, 0.1036, 0.0473], ["O", 0.7603, 0.1892, 0.7102], ["Y", 0.3883, 0.515, 0.332], ["O", 0.9288, 0.9294, 0.9322], ["Y", 0.7768, 0.0512, 0.5718], ["O", 0.9646, 0.6699, 0.3883], ["Y", 0.377, 0.4698, 0.8212], ["O", 0.5692, 0.1394, 0.2256], ["O", 0.8899, 0.1534, 0.2342], ["Y", 0.5958, 0.9225, 0.823], ["O", 0.7144, 0.781, 0.9113], ["O", 0.2642, 0.0083, 0.7373], ["O", 0.4725, 0.8778, 0.9588], ["O", 0.3385, 0.3386, 0.9631], ["Y", 0.8151, 0.8581, 0.0528], ["O", 0.4231, 0.6628, 0.8265], ["O", 0.5385, 0.1074, 0.8119], ["O", 0.029, 0.6118, 0.6124], ["Y", 0.8728, 0.5041, 0.6056], ["Y", 0.6404, 0.3527, 0.4043], ["O", 0.5288, 0.814, 0.6734], ["O", 0.6001, 0.3388, 0.0875], ["O", 0.6607, 0.7126, 0.4693], ["Nb", 0.0574, 0.2662, 0.7661], ["O", 0.2204, 0.7955, 0.8713], ["O", 0.5234, 0.6172, 0.0464], ["Nb", 0.9128, 0.2646, 0.371], ["O", 0.2878, 0.8842, 0.1262], ["O", 0.2399, 0.496, 0.6933], ["Y", 0.8196, 0.0962, 0.8627], ["O", 0.8632, 0.2408, 0.9915], ["O", 0.8836, 0.9104, 0.4727], ["O", 0.8477, 0.8913, 0.2296], ["O", 0.2249, 0.4253, 0.4228], ["O", 0.9432, 0.3853, 0.7416], ["O", 0.0927, 0.05, 0.1726], ["Y", 0.0321, 0.7933, 0.5312], ["O", 0.0167, 0.8431, 0.7125], ["O", 0.2168, 0.7545, 0.6182], ["O", 0.8061, 0.6313, 0.2063], ["O", 0.4081, 0.3101, 0.3165], ["O", 0.1887, 0.0809, 0.9594], ["Y", 0.6227, 0.6119, 0.8822], ["Y", 0.2086, 0.2637, 0.3249], ["Y", 0.3661, 0.7265, 0.9958], ["Y", 0.8548, 0.7739, 0.781], ["O", 0.5625, 0.4673, 0.7638], ["Y", 0.916, 0.4621, 0.9301], ["Y", 0.437, 0.2766, 0.1343], ["O", 0.2126, 0.2557, 0.1283], ["Y", 0.2057, 0.0472, 0.5563], ["O", 0.0312, 0.1591, 0.4321], ["Y", 0.3396, 0.3395, 0.5686], ["O", 0.3629, 0.9471, 0.4953], ["Y", 0.2972, 0.866, 0.3299], ["O", 0.7642, 0.9487, 0.7375], ["O", 0.4893, 0.8947, 0.2951], ["Y", 0.3583, 0.1468, 0.8546], ["O", 0.7009, 0.0183, 0.0264], ["O", 0.7514, 0.5125, 0.9775], ["O", 0.3998, 0.2919, 0.7398], ["O", 0.6966, 0.4419, 0.5538], ["O", 0.0435, 0.4553, 0.0817], ["O", 0.2904, 0.6818, 0.3687], ["Y", 0.592, 0.277, 0.7041], ["O", 0.0327, 0.328, 0.2635], ["O", 0.2305, 0.5528, 0.9391], ["O", 0.1701, 0.2415, 0.6615], ["Y", 0.5254, 0.975, 0.1252], ["Y", 0.2164, 0.5861, 0.5251], ["Nb", 0.2092, 0.424, 0.0413], ["O", 0.5701, 0.5031, 0.3102], ["Y", 0.1285, 0.6464, 0.7806], ["O", 0.2972, 0.4782, 0.1612], ["O", 0.9667, 0.6328, 0.8694], ["Y", 0.7273, 0.2054, 0.134]]}, "run_times": ["r²SCAN and HSE06 on the channel in our DFT code, 2 runs (3 to 12 atoms): 24 to 45 s each on 16 vCPUs (AMD EPYC, Intel Xeon).", "melt, quench and vibrations of the glass with PET-MAD, 6 runs (99 atoms): 1,892 to 1,961 s each on 4 vCPUs (AMD EPYC).", "r²SCAN relaxation of the glass in our DFT code, 6 runs (99 atoms): 139 to 394 s each on 16 vCPUs (AMD EPYC).", "levels of the glass in our DFT code, once with HSE06 and twice with dielectric-dependent PBE0, 6 runs (99 atoms): 186 to 513 s each on 16 vCPUs (AMD EPYC).", "melt and quench of the film with PET-MAD, 16 runs (126 atoms): 1,921 to 4,593 s each on 4 vCPUs (AMD EPYC).", "relaxation of the sheet on the film with PET-MAD and D3, 16 runs (162 atoms): 393 to 769 s each on 4 vCPUs (AMD EPYC, Intel Xeon).", "r²SCAN+rVV10 relaxation of the stack in our DFT code, 15 runs (162 atoms): 89 to 144 s each on 16 vCPUs (AMD EPYC, Intel Xeon).", "r²SCAN+rVV10 relaxation of the stack in our DFT code, with no result as it stopped with an error, 2 runs: 157 to 203 s each on 16 vCPUs (AMD EPYC)."]}